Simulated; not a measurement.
{"formula": "K2CaTa2O7", "space_group": "I4/mmm", "property": "band gap", "method": {"name": "HSE06, without phonons or spin–orbit coupling, but for the values that name the coupling", "program": "dft", "known_error": "In our tests on 25 oxides of early transition metals to which it gave 2 to 4 eV, HSE06 missed the measured gap, mostly an edge of absorption, by 0.4 eV on average, and was usually too wide."}, "notes": ["The change that spin–orbit coupling makes to the gap is from HSE06 made self-consistent with it.", "Coordinates of k are in the reciprocal axes of the conventional cell."], "values": {"band_gap_eV": 3.6, "gap_type": "indirect", "valence_top_at": "zone-boundary point k = (0.5, 0.5, 0)", "conduction_bottom_at": "Γ", "least_direct_gap_eV": 4.11, "least_direct_gap_at": "Γ", "band_gap_with_spin_orbit_eV": 3.59, "least_direct_gap_with_spin_orbit_eV": 4.03}, "structure": {"cell": {"a": 3.958, "c": 21.664}, "sites": [["K", "4e", 0, 0, 0.1932], ["Ca", "2a", 0, 0, 0], ["Ta", "4e", 0, 0, 0.4048], ["O", "2b", 0, 0, 0.5], ["O", "4e", 0, 0, 0.319], ["O", "8g", 0, 0.5, 0.0851]], "relaxed_in": "r²SCAN", "starting_structure": "a calculated one, made by putting other elements into a structure from the Materials Project or the Crystallography Open Database and relaxing it with the learned potential PET-OMat"}, "ground_state": {"method": "r²SCAN", "program": "dft", "energy_above_hull_meV_per_atom": 9, "band_gap_eV": 2.59, "band_gap_with_spin_orbit_eV": 2.58, "magnetic_order": "none"}, "run_times": {"this_property": ["HSE06 single point with band energies, 2 runs (12 atoms): 6 s (25 k-points, bands at 1 k-point) and 12 s (64 k-points, bands at 3 k-points) on 16 vCPUs (AMD EPYC).", "HSE06+SOC single point with band energies (12 atoms, 25 k-points, bands at 1 k-point): 48 s on 16 vCPUs (AMD EPYC).", "Together these used 18 vCPU-minutes."]}}